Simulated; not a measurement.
{"formula": "Ca2Ir4ZnSi3", "space_group": "P-4m2", "property": "plasma frequency and Fermi velocity", "method": {"name": "r²SCAN", "program": "The DFT code and BoltzTraP2 26.3.1", "known_error": "In our tests on 28 metals, its plasma frequencies missed the measured ones by 13% in the median and were mostly too high, most of all in the magnets Fe and FeSn, at 1.7 and 2.6 times the measured."}, "notes": ["BoltzTraP2 interpolated the bands from 126 irreducible k-points. The sums over the Fermi surface are at 300 K, without spin–orbit coupling. The plasma frequency is Drude's, unscreened. All electrons are taken to have one mean free path λ, which isn't calculated. Correlations that make electrons heavier are left out."], "structure": {"cell": {"a": 4.126, "c": 9.914}, "sites": [["Ca", "2g", 0, 0.5, 0.2515], ["Ir", "1a", 0, 0, 0], ["Ir", "1b", 0.5, 0.5, 0], ["Ir", "2g", 0, 0.5, 0.6361], ["Zn", "1c", 0.5, 0.5, 0.5], ["Si", "1d", 0, 0, 0.5], ["Si", "2g", 0, 0.5, 0.8751]], "relaxed_in": "r²SCAN", "starting_structure": "a calculated one from the Alexandria database"}, "values": {"plasma_frequency_eV": 3.72, "rms_fermi_velocity_1e5_m_per_s": 5.43, "resistivity_times_mean_free_path_1e-16_ohm_m2": 19.6, "lowest_plasma_frequency_eV": 3.13, "highest_plasma_frequency_eV": 3.99, "resistivity_times_mean_free_path_along_best_axis_1e-16_ohm_m2": 16.9, "resistivity_times_mean_free_path_along_worst_axis_1e-16_ohm_m2": 28.9}, "ground_state": {"method": "r²SCAN", "program": "dft", "energy_above_hull_meV_per_atom": 24, "magnetic_order": "none"}, "notes_on_the_results": {"notes": ["The plasma frequency is 3.99 eV in the ab plane and 3.13 along c, with a root mean square of 3.72. On their own k-mesh, these sums have 0.30 states per eV and atom at the Fermi level.", "The resistivity times λ is 16.9 × 10⁻¹⁶ Ω m² in the ab plane and 28.9 along c, with a harmonic mean of 19.6."]}, "run_times": {"this_property": ["r²SCAN single point with band energies (10 atoms, 256 k-points, bands at 56 k-points): 25 s on 4 vCPUs (AMD EPYC).", "r²SCAN single point with band energies, 2 runs (10 atoms, 256 k-points): 12 s (bands at 126 k-points) and 19 s (bands at 320 k-points) on 16 vCPUs (AMD EPYC).", "BoltzTraP2, band interpolation and Boltzmann transport, 2 runs (10 atoms, 9 bands): 5 s (56 irreducible k-points) and 5 s (126 irreducible k-points) on 4 vCPUs (AMD EPYC).", "Together these used 11 vCPU-minutes."]}}